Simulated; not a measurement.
{"formula": "Ra2Yb(BO3)2", "space_group": "C2/m", "property": "Bader charges", "method": {"name": "r²SCAN, with Bader's analysis of the density", "program": "our DFT code", "known_error": "In our tests on over 100 crystals, our DFT code's and VASP's mean charges of an element differed by 0.01 e in the median, and by about 0.3 e at most, in perchlorates, where our DFT code's match a calculation with all the electrons."}, "notes": ["A Bader charge is not an oxidation state: in a salt it's usually smaller, and in an alloy it also counts how the atoms share the space.", "Our own script averages the atoms' charges, and gives any maximum of the density on a bond between two like atoms of a non-metal or metalloid to those atoms.", "Electrons between the atoms, as in an electride, count as an atom's unless the density has a maximum there.", "The values leave out spin–orbit coupling.", "The remaining notes are on the crystal's structure and ground state.", "Nearly all the compounds of Ra from which the hull is built are copies of like elements' compounds, so a missing competing phase is likelier than usual.", "r²SCAN binds trivalent Yb too weakly, by about 0.6 eV for each Yb atom beyond its usual error, and divalent YbCl₂ by 0.4, in our tests against measurement."], "caution": "The crystal's structure or ground state is in some doubt; see the notes after the results.", "structure": {"cell": {"a": 9.862, "b": 5.543, "c": 6.782, "beta": 119.33}, "sites": [["Ra", "4i", 0.2142, 0, 0.6828], ["Yb", "2a", 0, 0, 0], ["B", "4i", 0.4301, 0, 0.2386], ["O", "4i", 0.2748, 0, 0.1828], ["O", "8j", 0.0077, 0.2835, 0.2615]], "relaxed_in": "r²SCAN", "starting_structure": "a guess, made by putting other elements into another crystal's structure, with its cell estimated from like compounds, by learned potentials and a fit to DFT's volumes"}, "values": {"mean_charges_e": {"Ra": 1.62, "Yb": 1.68, "B": 2.38, "O": -1.61}, "mean_basin_volumes_Å3": {"Ra": 26.4, "Yb": 14.2, "B": 1.6, "O": 15.2}}, "ground_state": {"method": "r²SCAN", "program": "our DFT code", "energy_above_hull_meV_per_atom": 0, "magnetic_order": "none"}, "notes_on_the_results": {"notes": ["The remaining notes are on the crystal's structure and ground state.", "r²SCAN puts ytterbium's filled 4f states too high, which often closes a gap. In that functional the crystal's electrons nearly fill whole bands, so the real one may well be a semiconductor.", "Spin–orbit coupling takes the ground state's density of states at the Fermi level from 0.10 to 0.00 per eV per atom."]}, "run_times": {"this_property": ["Our DFT code, r²SCAN single point with Bader charges (11 atoms, 567 k-points): 39 s on 16 vCPUs (Intel Xeon)."]}}